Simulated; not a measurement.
{"formula": "Au3Sn2", "space_group": "Fdd2", "property": "relaxed structure and formation energy", "method": {"name": "r²SCAN", "program": "dft", "known_error": "On alloys and other crystals with few anions or none in our tests, it missed measured formation enthalpies by 0.05 eV per atom and volumes by 1.5% on average. Its competing phases and elements may have used any of our builds. Put on one zero, their energies agreed within 0.13 meV per atom in nine of ten, but about one magnetic run in fifty ended in another state."}, "notes": ["A learned potential took the relaxation's first steps, and DFT finished it. No distortion of lower symmetry was looked for, except any that an order of spins or orbitals brings, so the crystal may be unstable against one.", "The values with spin–orbit coupling rest on a further run, with no atom moved. All the others leave it out.", "The hull is built from a list of measured and predicted phases of these elements, in the same method. Most of those were relaxed by a learned potential and then loosely by DFT, which in a few left the potential's cell as it was.", "In our tests the cohesive energies of 22 transition metals missed by 0.4 eV per atom on average, and a compound carries its elements' errors in proportion.", "The states at the Fermi level are averaged over about 0.1 eV.", "A label such as Au1 counts that element's sites, in the structure's order.", "The formation energy is relative to fcc Au and grey Sn.", "Our list of phases has no other structure of this formula, so none was compared.", "r²SCAN puts grey tin, the reference for Sn, about 0.1 eV per atom too far below white tin, the metal (against the real difference in Mehl et al., arXiv:2010.07168). So a metal's formation energy can be about 0.1 eV too high for each Sn atom, as our fit to measured intermetallics also finds, with a wide scatter. That changes its energy above the hull only where elemental Sn is a competing phase."], "structure": {"cell": {"a": 8.602, "b": 14.182, "c": 6.933}, "sites": [["Au", "8a", 0, 0, 0], ["Au", "16b", 0.0247, 0.1005, 0.3868], ["Sn", "16b", 0.0625, 0.2079, 0.9268]], "relaxed_in": "r²SCAN", "before_relaxation": {"source": "a calculated one from the Alexandria database", "space_group": "Fdd2", "cell": {"a": 8.71, "b": 14.235, "c": 7.009}, "sites": [["Au", "8a", 0, 0, 0], ["Au", "16b", 0.0247, 0.1008, 0.38], ["Sn", "16b", 0.0646, 0.2067, 0.9238]]}}, "values": {"formation_energy_eV_per_atom": -0.044, "energy_above_hull_meV_per_atom": 60, "cohesive_energy_eV_per_atom": 3.4, "band_gap_eV": 0.0, "states_at_fermi_level_per_eV_per_atom": 0.25, "unenhanced_sommerfeld_coefficient_mJ_per_K2_per_mol_of_atoms": 0.6, "density_g_per_cm3": 13.01, "volume_Å3_per_atom": 21.14, "magnetic_order": "none", "formation_energy_with_spin_orbit_eV_per_atom": -0.039, "band_gap_with_spin_orbit_eV": 0.0, "states_at_fermi_level_with_spin_orbit_per_eV_per_atom": 0.26, "dimensions_of_bonding": 3, "is_polar": true, "nearest_neighbours_Å": {"Au–Sn": 2.83}, "neighbours": {"Au1": "6 Sn (2 at 2.83, 2 at 3.01 and 2 at 3.04 Å) and 4 Au (2 at 3.02 and 2 at 3.04 Å)", "Au2": "4 Sn at 2.83 to 3.18 Å and 5 Au at 2.85 to 3.04 Å", "Sn": "7 Au at 2.83 to 3.18 Å and 1 Sn at 3.44 Å"}, "lowest_mixture_of_other_formulas": [{"formula": "AuSn", "space_group": "P6_3/mmc", "share_of_atoms": 0.8, "formation_energy_eV_per_atom": -0.13, "structure_is_from": "the Materials Project"}, {"formula": "Au", "share_of_atoms": 0.2}], "energy_above_that_mixture_meV_per_atom": 60}, "notes_on_the_results": {"notes": ["The relaxed crystal is itself among the listed phases, one from Alexandria.", "No lower state came from starting with parallel spins.", "Its electrons could fill whole bands, but these overlap the next by at least 1.84 eV."]}, "run_times": {"relaxation_and_ground_state": ["The learned potential PET-MAD, first guess at the structure, which DFT may not use (10 atoms): 8 s on 4 vCPUs (AMD EPYC).", "r²SCAN single point, 5 runs (10 atoms): from 22 s (189 k-points, light settings) to 53 s (432 k-points) on 4 vCPUs (Intel Xeon), summing to 2.9 min.", "r²SCAN relaxation, 2 runs (10 atoms): 27 s (189 k-points, 7 steps) and 28 s (432 k-points, 5 steps) on 16 vCPUs (Intel Xeon).", "r²SCAN single point with band energies (10 atoms, 245 k-points, bands at 177 k-points): 26 s on 16 vCPUs (Intel Xeon).", "r²SCAN single point with density of states (10 atoms, 96 k-points, 768-point k-mesh for the density of states): 23 s on 16 vCPUs (Intel Xeon).", "r²SCAN+SOC single point with density of states (10 atoms, 96 k-points, 768-point k-mesh for the density of states): 69 s on 16 vCPUs (Intel Xeon).", "Together these used 58 vCPU-minutes."]}}